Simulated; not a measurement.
{"step": "Ru(C6H6)(chd)* + O* → Ru(C6H6)* + cyclo[CH(O)CH2CH2CHCHCH]*", "covered_by": "O*, 12 in the cell, or 7.5 a nm²", "abbreviations": {"chd": "1,3-cyclohexadiene, C6H8", "C6H6": "benzene, C6H6"}, "face": "Ru(0001)", "about": "Part of a network of reactions for the thermal atomic layer deposition of Ru on itself. The slab was cut from the crystal at rev-vdW-DF2's lattice (a = 2.711, c = 4.276 Å), and is 6.4 Å thick, with its lowest 50% of atoms held. In rev-vdW-DF2's tests of this slab with Cl, CO and an adatom, a finer k-mesh than the energies' moved an energy of adsorption by up to 0.01 eV (0.5%), a wider cell (where the site was the same) by 0.01 eV (0.6%), and more held layers by 0.07 eV (3.3%), where the percentages are of those energies' mean size.", "method": "Plane-wave PAW DFT in our DFT code. rev-vdW-DF2 made the structures and vibrations, from starts that learned potentials proposed, and r²SCAN+rVV10, optB88-vdW and RPBE are single points on those structures. optB88-vdW is close kin to rev-vdW-DF2, so their agreement shows little. RPBE has no dispersion, so it binds large fragments too weakly, to the slab and to each other. A star marks what is adsorbed. Energies are electronic, with no zero-point energy unless they say so. PET-MAD ran with D3 dispersion. The slab is Ru100, with its lowest 50 atoms held, in a cell of 1.59 nm² by 27.5 Å, with a dipole correction. Its k-mesh is 2×2 shifted for structures and 3×3 shifted for energies, which are extrapolated from a Gaussian smearing of 0.2 eV. Each energy had a search for lower electronic states. rev-vdW-DF2's also tested for a magnet, and the other methods have spin only where it found one. In a bond or a structure the slab's atoms are marked (s) and the layer's (l), and z is from the slab's highest atom under the layer alone. Atoms count as bonded within 1.22 times the sum of their covalent radii plus 0.1 Å, and hollows of different stacking aren't told apart. Wavenumbers are with the slab held still, so by the reduced mass the stretch of a bond to one of its atoms is too low, by up to about half where that atom is much the lighter. The layer is held still too, so the stretch of a heavy atom's bond to one of its light atoms can be several times too low. The layer's copies are spectators, and whatever the equation names is added to them. Every structure has that same count, which stay whole on the slab but are arranged anew, and its energy is taken against the layer alone, as its own search arranged it, which needn't be the lowest way. What is added can squeeze the spectators into the rest of a small cell, which can cost more than on a wide face at this coverage. Only a metal atom that is added, bare or in a complex, may bond to spectators, and not if one of its ligands is their like. Any other bond to one counts as another species, and so as another step. Whether such a layer would form, or last at a process's temperature, isn't tested here. Each reactant and product is at its lowest found, in a cell of its own with the whole layer. But Ru(C6H6)(chd)* was sought by landing the free molecule, so a lower form may lie behind a barrier. A path may pass through such a form, and the values still count from the given one.", "the_layer_alone_in_rev-vdW-DF2": {"copies_by_their_bonds": {"O to 3 Ru": 12}}, "search": "The learned potential PET-MAD began 64 scans, and refined the lowest. DFT tried 1 of its lowest paths, and a lower one may exist. Moves between sites, of the spectators too, are taken to be faster than the step.", "known_errors": ["Against 15 barriers of small molecules on Ru, Rh, Ir and NiAl, derived from measurements (three are those of functionals that match molecular beams, one of them RPBE), the mean absolute error was 0.41 eV (46% of the mean size) in rev-vdW-DF2, 0.50 (55%) in r²SCAN+rVV10, 0.35 (39%) in optB88-vdW and 0.16 (18%) in RPBE. On average rev-vdW-DF2 put the 7 from the gas 0.56 eV (77%) too low, the 5 splittings on the surface 0.29 eV (31%) too low and the 3 recombinations 0.28 eV (22%) too high. In rev-vdW-DF2, 29 differences between them of over 0.2 eV (0.87 on average) were 58% off, and 86% had the right sign. So rev-vdW-DF2 missed our pass mark (0.2 eV and 25%, with differences under 50% off and 85% right in sign). RPBE met it. Trends between faces are barely tested. No measured case had a halogen, a precursor or a large ligand, or was on Mo or a silicide.", "In all 26 whole reactions that were checked against tabulated enthalpies (of metal halides, carbonyls and RuO₄), all four methods put the way from the gaseous precursor to the film too far uphill, by a mean 1.6 to 1.9 eV a molecule (47% to 57% of the mean size). Their spread doesn't show this error, and how it's shared among the steps is unknown.", "That check is of clean faces. Among spectators only two values were checked, water's binding among O on Ru and CO's barrier to burning among O on Rh (with 0.44 of a layer, against the measured 0.5), and the mean absolute error was 0.18 eV (20% of the mean size) in rev-vdW-DF2, 0.33 (37%) in r²SCAN+rVV10, 0.18 (21%) in optB88-vdW and 0.27 (30%) in RPBE. These are too few for a pass.", "A lower arrangement may exist. A fragment that is no step's reactant has seldom had such a start.", "Of 161 random states and tops on covered faces, a search twice as long from another seed found one lower by over 0.1 eV for 29 (18%), by 1.12 eV at most, and only a higher one for 25. It found one for 1 of the 2 that had none.", "In 14 random cases with no spin in the narrower cells, VASP's r²SCAN+rVV10 gave the saddles' heights over their two ends within 0.008 eV of this program's on average (1.0% of their mean size), and 0.04 eV at worst."], "outcome": "On the lowest proposed path DFT couldn't converge this step's saddle, so the barrier is only an estimate, which may be too high or too low. The top is no stationary point: DFT relaxed it with its reacting coordinates held where PET-MAD's path was highest, and with springs on any other bond within the adsorbate that was about to part. Its distances from the slab were held too, as a first relaxation slid away from that point or was otherwise unsound. ", "in_rev-vdW-DF2": {"apart": {"Ru(C6H6)(chd)*": "C to 1 Ru (×3)", "O*": "O to 3 Ru"}, "at_the_top": {"bonds_to_the_slab_Å": {"C2–Ru(s)": [2.48], "C14–Ru(s)": [2.27], "C20–Ru(s)": [2.33], "O28–Ru(s)": [2.04, 2.31]}, "own_bonds_Å": {"C2–C4": 1.38, "C4–C6": 1.51, "C6–C8": 1.53, "C8–C11": 1.54, "C2–C14": 1.47, "C11–C14": 1.54, "Ru1–C16": 2.12, "Ru1–C18": 2.14, "C16–C18": 1.43, "Ru1–C20": 2.49, "C18–C20": 1.45, "Ru1–C22": 2.17, "C20–C22": 1.45, "Ru1–C24": 2.12, "C22–C24": 1.43, "Ru1–C26": 2.15, "C16–C26": 1.43, "C24–C26": 1.43, "C6–O28": 1.44}, "bader_charge_e": -0.1, "bader_charges_e": {"Ru1": 0.45, "C2": -0.13, "C4": -0.08, "C6": 0.48, "C8": 0.05, "C11": 0.04, "C14": -0.15, "C16": -0.04, "C18": -0.08, "C20": -0.11, "C22": -0.09, "C24": -0.05, "C26": -0.03, "O28": -0.95}, "work_function_eV": {"the_layer_alone": 6.06, "with_it": 4.03}, "wavenumbers_cm-1": "32 36 46 67 83 91 112 129 146 187 193 217 256 285 339 341 379 385 389 413 451 461 490 553 570 575 607 633 672 725 772 820 833 843 853 861 895 900 904 912 917 938 950 973 984 987 999 1039 1072 1093 1113 1131 1151 1160 1195 1260 1272 1291 1296 1304 1328 1335 1370 1382 1405 1418 1425 1448 1452 1486 2918 2936 2949 2970 2976 2978 3025 3030 3039 3048 3074 3085 3096 3099", "to_the_nearest_spectators_Å": ["H5–O(l) 2.25", "H13–O(l) 2.26", "H23–O(l) 2.30"]}}, "notes": ["Some of the clean face's values are from a cell of another width."], "run_times": ["a search for a fragment's layers with the learned potential PET-MAD (137 atoms): 3,325 s on 16 vCPUs (AMD EPYC).", "anneals by molecular dynamics, and relaxations with a learned potential, and not DFT (112 atoms): 113 s on one shared H100.", "relaxations with a learned potential, and not DFT (112 atoms): 1 s on one shared H100.", "rev-vdW-DF2 relaxation of a slab in our DFT code, 4 runs (112 atoms): 83 to 99 s each on 16 vCPUs (AMD EPYC).", "rev-vdW-DF2 single point on a slab in our DFT code, with a search for lower electronic states, 3 runs (112 atoms): 66 to 700 s each on 16 vCPUs (AMD EPYC).", "a search for a fragment's poses with the learned potential PET-MAD (127 atoms): 364 s on 16 vCPUs (AMD EPYC).", "a search for a step's saddles with the learned potential PET-MAD, 2 runs (128 to 140 atoms): 5,879 to 8,817 s each on 16 vCPUs (AMD EPYC, Intel Xeon).", "a search for a fragment's poses among spectators with the learned potential PET-MAD (139 atoms): 336 s on 16 vCPUs (AMD EPYC).", "rev-vdW-DF2 search for a saddle and its ends in our DFT code, with the learned potential PET-MAD choosing the steps (140 atoms): 25,243 s on 16 vCPUs (Intel Xeon).", "r²SCAN+rVV10 single point on a slab in our DFT code, with a search for lower electronic states, 2 runs (112 to 140 atoms): 411 to 909 s each on 16 vCPUs (AMD EPYC, Intel Xeon).", "optB88-vdW single point on a slab in our DFT code, with a search for lower electronic states, 2 runs (112 to 140 atoms): 93 to 127 s each on 16 vCPUs (AMD EPYC).", "RPBE single point on a slab in our DFT code, with a search for lower electronic states, 2 runs (112 to 140 atoms): 111 to 151 s each on 16 vCPUs (AMD EPYC).", "rev-vdW-DF2 relaxation of a held top in our DFT code, with the learned potential PET-MAD choosing the steps (140 atoms): 366 s on 16 vCPUs (Intel Xeon).", "a run of our DFT code that needed more memory (140 atoms): 1,053 s on 16 vCPUs (Intel Xeon).", "rev-vdW-DF2 single point on a slab in our DFT code, with a search for lower electronic states (140 atoms): 1,360 s on 32 vCPUs (Intel Xeon).", "rev-vdW-DF2 force constants of an adsorbate by finite differences in our DFT code, 5 runs (140 atoms): 2,118 to 2,474 s each on 16 vCPUs (AMD EPYC, Intel Xeon)."]}